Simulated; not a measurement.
{"formula": "MgMoO4", "space_group": "P2/c", "property": "relaxed structure and ground state", "method": {"name": "revPBE", "program": "dft", "in_general": "The crystal is relaxed with density functional theory in a plane-wave PAW code, using revPBE, a GGA functional, with spin. DFT starts from a learned potential's guess (PET-MAD or PET-OMat) where that lies near the starting structure, and from the starting structure too where the guess goes far. A few collinear magnetic orders are tried wherever a moment survives, and the relaxation keeps the starting symmetry unless such an order lowers it. All this is at 0 K, for perfectly ordered crystals, without zero-point energy, spin–orbit coupling, a Hubbard U or long-range dispersion forces.", "caveats": ["This is the dense wolframite form. The usual form is in C2/m, and is calculated apart."]}, "structure": {"cell": {"a": 4.78, "b": 5.842, "c": 4.959, "beta": 90.22}, "sites": [["Mg", "2e", 0, 0.182, 0.25], ["Mo", "2f", 0.5, 0.6881, 0.25], ["O", "4g", 0.2459, 0.1259, 0.5988], ["O", "4g", 0.2858, 0.3928, 0.0564]], "relaxed_in": "revPBE", "starting_structure": "a calculated one from the Materials Cloud three-dimensional crystals database, as copied in the data set Massive Atomic Diversity", "before_relaxation": {"space_group": "P2/c", "cell": {"a": 4.697, "b": 5.69, "c": 4.884, "beta": 90.06}, "sites": [["Mg", "2e", 0, 0.1768, 0.25], ["Mo", "2f", 0.5, 0.6878, 0.25], ["O", "4g", 0.2428, 0.1214, 0.599], ["O", "4g", 0.2844, 0.3942, 0.0609]]}}, "values": {"volume_Å3_per_atom": 11.54, "density_g_per_cm3": 4.42, "formation_energy_eV_per_atom": -2.127, "band_gap_eV": 2.52, "least_direct_gap_eV": 2.55, "magnetic_order": "none"}, "notes_on_the_results": {"notes": ["Relaxed MgMoO₄: space group P2/c, 12 atoms in the primitive cell, 11.54 Å³ per atom, 4.42 g/cm³", "Neighbours: Mg has 6 O (2 at 2.08, 2 at 2.11 and 2 at 2.28 Å) [MgO₆ octahedron, angles 76 to 107°]. Mo has 6 O (2 at 1.79, 2 at 1.90 and 2 at 2.22 Å) [MoO₆ octahedron, uneven bonds, angles 73 to 105°]. O1 has 1 Mo at 1.79 Å and 2 Mg at 2.11 and 2.28 Å. O2 has 2 Mo at 1.90 and 2.22 Å and 1 Mg at 2.08 Å. The shortest Mg–Mg distance is 3.27 Å, Mo–Mo 3.31 Å and Mg–Mo 3.52 Å.", "Formation energy: −2.127 eV per atom, from hcp Mg (space group P6_3/mmc), bcc Mo (space group Im-3m) and O₂ molecules.", "Magnetism: no moments survive from a start with parallel spins.", "Band gap (revPBE): 2.52 eV, indirect, from the zone-boundary point k = (0.5, 0, 0) to the zone-boundary point k = (0, 0.5, 0). The least direct gap is 2.55 eV, at the zone-boundary point k = (0, 0.5, 0). Here k is in the reciprocal axes of the conventional cell."]}, "run_times": {"this_calculation": ["revPBE single point, 2 runs (12 atoms): 14 s (256 k-points) and 21 s (72 k-points, spin-polarised) on 4 vCPUs (Intel Xeon).", "revPBE relaxation (12 atoms, 72 k-points, 8 steps): 20 s on 4 vCPUs (Intel Xeon).", "revPBE single point with band energies, 3 runs (12 atoms, 72 k-points): from 7 s (bands at 17 k-points) to 13 s (bands at 138 k-points) on 4 vCPUs (Intel Xeon), summing to 28 s.", "Together these used 5.5 vCPU-minutes."]}}